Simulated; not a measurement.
{"formula": "Ca5Zn4Al", "space_group": "P4/mmm", "property": "Bader charges", "method": {"name": "r²SCAN, with Bader's analysis of the density", "program": "our DFT code", "known_error": "In our tests on over 100 crystals, our DFT code's and VASP's mean charges of an element differed by 0.01 e in the median, and by about 0.3 e at most, in perchlorates, where our DFT code's match a calculation with all the electrons."}, "notes": ["A Bader charge is not an oxidation state: in a salt it's usually smaller, and in an alloy it also counts how the atoms share the space.", "Our own script averages the atoms' charges, and gives any maximum of the density on a bond between two like atoms of a non-metal or metalloid to those atoms.", "Electrons between the atoms, as in an electride, count as an atom's unless the density has a maximum there."], "structure": {"cell": {"a": 3.654, "c": 18.46}, "sites": [["Ca", "1a", 0, 0, 0], ["Ca", "2g", 0, 0, 0.1991], ["Ca", "2g", 0, 0, 0.3965], ["Zn", "2h", 0.5, 0.5, 0.0977], ["Zn", "2h", 0.5, 0.5, 0.2993], ["Al", "1d", 0.5, 0.5, 0.5]], "relaxed_in": "r²SCAN", "starting_structure": "a calculated one from the Alexandria database"}, "values": {"mean_charges_e": {"Ca": 1.29, "Zn": -1.28, "Al": -1.32}, "mean_basin_volumes_Å3": {"Ca": 15.4, "Zn": 33.3, "Al": 36.4}}, "ground_state": {"method": "r²SCAN", "program": "our DFT code", "energy_above_hull_meV_per_atom": 41, "magnetic_order": "none"}, "run_times": {"this_property": ["Our DFT code, r²SCAN single point with Bader charges (10 atoms, 392 k-points): 28 s on 4 vCPUs (AMD EPYC)."]}}